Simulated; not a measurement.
{"formula": "Sc3IrGe3", "space_group": "Cmcm", "property": "electric field gradients and quadrupole couplings", "method": {"name": "r²SCAN", "program": "dft", "known_error": "These runs use's own PAW data, which differ from the ground state's."}, "notes": ["The gradients are for atoms at rest. Vzz is the tensor's principal value of largest size. A coupling is the size of eQVzz/h, for the isotope's tabulated quadrupole moment Q (Stone, IAEA, INDC(NDS)-0833, 2021). A site's number counts its element's sites in the structure's order.", "Spin–orbit coupling is left out, which can move the gradients at and beside Ir. In our tests it moved some heavy elements' by next to nothing, and Bi's in Bi₂Se₃ by over half."], "caution": "The crystal's structure or ground state is in some doubt; see the notes after the results.", "values": {"sites": {"Sc1": {"Vzz_1e21_V_per_m2": 0.31, "asymmetry": 0.59, "isotope": "45Sc", "quadrupole_coupling_size_MHz": 1.66, "highest_NQR_line_MHz": 0.342}, "Sc2": {"Vzz_1e21_V_per_m2": 0.62, "asymmetry": 0.51, "isotope": "45Sc", "quadrupole_coupling_size_MHz": 3.3, "highest_NQR_line_MHz": 0.688}, "Ir": {"Vzz_1e21_V_per_m2": 9.79, "asymmetry": 0.53, "Vzz_axis": "at 54° to its shortest bond (to Ge)", "isotope": "191Ir", "quadrupole_coupling_size_MHz": 193, "highest_NQR_line_MHz": 101}, "Ge1": {"Vzz_1e21_V_per_m2": -8.75, "asymmetry": 0.71, "isotope": "73Ge", "quadrupole_coupling_size_MHz": 41.5, "highest_NQR_line_MHz": 6.62}, "Ge2": {"Vzz_1e21_V_per_m2": 9.89, "asymmetry": 0.0, "isotope": "73Ge", "quadrupole_coupling_size_MHz": 46.9, "highest_NQR_line_MHz": 7.81}}}, "structure": {"cell": {"a": 3.973, "b": 9.897, "c": 12.838}, "sites": [["Sc", "4c", 0, 0.0127, 0.25], ["Sc", "8f", 0, 0.2959, 0.0988], ["Ir", "4a", 0, 0, 0], ["Ge", "4c", 0, 0.7404, 0.25], ["Ge", "8f", 0, 0.4208, 0.5995]], "relaxed_in": "r²SCAN", "starting_structure": "a calculated one from the Alexandria database"}, "ground_state": {"method": "r²SCAN", "program": "dft", "energy_above_hull_meV_per_atom": 79, "magnetic_order": "none"}, "notes_on_the_results": {"notes": ["By Löwdin's projections in the DFT code, Ir's d orbitals hold 8.08 electrons, and dxy + dx²−y² − (dxz + dyz)/2 − dz² is +0.13, with z along the axis of Vzz. These counts move charge from anions to cations, so they compare only between sites with like neighbours, and to about 0.03 electron. A positive imbalance makes Vzz more positive, but uneven p orbitals, which aren't counted, often outweigh it.", "The gradient at Ir is less sure than the known error says.", "At Sc1, Sc2, Ge1 and Ge2, a coarser mesh of k-points may change the gradient by up to a quarter, or by 0.04 × 10²¹ V/m² where it is small.", "The remaining notes are on the crystal's structure and ground state.", "Another structure of this formula, one built by analogy with a form of Sc₃IrSi₃, in space group Pnma, lies 59 meV per atom below the crystal."]}, "run_times": {"this_property": ["r²SCAN single point with electric field gradients (14 atoms, 864 k-points): 2.3 min on 4 vCPUs (Intel Xeon).", "r²SCAN single point with electric field gradients on a coarser k-mesh as a check (14 atoms, 450 k-points): 3.7 min on 4 vCPUs (Intel Xeon).", "r²SCAN single point (14 atoms, 450 k-points): 33 s on 16 vCPUs (Intel Xeon).", "Together these used 33 vCPU-minutes."]}}